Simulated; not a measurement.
{"material": "Fm-3m BaF₂(110) on monolayer HfS₂", "what": "A dielectric film's permittivity, and the inverse capacitance of its ideal interface, calculated in r²SCAN+rVV10", "check_against_measurements": "The interface capacitance from this method failed its check against measurements, so it is only an ideal, abrupt interface's and shouldn't be taken for a real device's. On six measured capacitors it did worse than guessing, being about 60 m²/F too low for two of amorphous Al₂O₃, for which sapphire stood in, and from 7 too low to 9 too high for the others. The permittivities were far better than guessing, but also missed the bars that were set beforehand: the static one through a few crystals with soft modes, and the electronic one narrowly.", "cell": {"method": "Both lattices are from r²SCAN+rVV10 in VASP, and the channel is strained to fit the film. This is the pair's smallest fit, whose faces needn't be those that would grow. The learned potential PET-MAD, with D3's dispersion, relaxed 32 placings and chose the endings and how the two lie, on a thicker channel that was then cut to one layer. r²SCAN+rVV10 in our DFT code then relaxed the stack to 0.01 eV/Å, within any symmetry that it nearly had, and with the channel's furthest plane of atoms held where that potential left it. The DFT runs have no spin. It wasn't searched for unstable modes, and nothing tests whether the two would react.", "film": {"bulk_lattice_lengths_A": [6.155, 6.155, 6.155], "atoms": 150, "thickness_between_outer_atoms_A": 19.6, "plane_at_the_interface_before_relaxing": "5 Ba and 10 F"}, "channel": {"bulk_lattice_lengths_A": [3.63, 3.63, 5.885], "atoms": 36, "thickness_between_outer_atoms_A": 3.0, "plane_at_the_interface_before_relaxing": "12 S", "strain_in_the_plane": "−0.1% and −2.1%"}, "shortest_distance_across": "3.22 Å, from the channel's S to the film's F"}, "warnings": ["The film meets the channel with a bare cut of its crystal, whose atoms lack neighbours. A real, passivated face may lie further off, and each Å of vacuum adds 11.3 m²/F."], "definitions": "The permittivity is along the film's normal. For a film of thickness t, 1/C per area is t/(ε ε₀) plus this one interface's inverse capacitance, and a capacitor's other interface adds its own. t counts from where the film would begin if all its atoms had the density of its middle, and each Å by which that plane is moved into the film adds 11.29/ε m²/F. A negative value only means that the film acts thinner than t. The added oxide thickness is the same quantity in Å of SiO₂. The channel's quantum capacitance is left out, and is a further term in series, which can be far larger. Here t counts from 1.91 Å above the channel's highest atom. Our DFT code's own output counts t from the input's dielectric_boundary, midway between the two sides, so it prints another value.", "with_relaxed_ions": {"method": "r²SCAN+rVV10, on 4×2 k-points with 0.026 eV of Fermi–Dirac smearing. A charged sheet over the film draws in 3×10¹² electrons per cm², and the values come from a straight line through the potential's change in the film. The ions relax in its field, at 0 K, with the film free along its normal and in shear but clamped in its plane. Constant forces cancel those that the first relaxation left.", "program": "Our DFT code (PAW, 500 eV)", "known_error": "The permittivity was a median of 4% from measurements at room temperature, on 39 crystals, but four of the five measured above 30 came out 18 to 110% too high. The inverse capacitance failed its check, and in trials on about 40 stacks a thicker film, a tighter relaxation or an electrode's finer k-mesh moved it by up to 0.8 m²/F, but for one that then fell into another structure.", "errors_from_the_lines_bend_and_any_leak_alone": {"permittivity": 0.01, "inverse_capacitance_m2_per_F": 0.03}, "static_permittivity": 7.4, "inverse_interface_capacitance_m2_per_F": 6.8, "added_oxide_thickness_A": 2.3}, "with_frozen_ions": {"method": "r²SCAN+rVV10, on 4×2 k-points with 0.026 eV of Fermi–Dirac smearing. A charged sheet over the film draws in 3×10¹² electrons per cm², and the values come from a straight line through the potential's change in the film. The ions are frozen.", "program": "Our DFT code (PAW, 500 eV)", "known_error": "The permittivity was 5% too high on average, against 36 measured crystals. This inverse capacitance wasn't compared with measurements. A k-mesh twice as fine moved it by up to 0.3 m²/F on ten electrodes. VASP repeated it within 0.5 on five of the six stacks that had a value in both codes.", "errors_from_the_lines_bend_and_any_leak_alone": {"permittivity": 0.001, "inverse_capacitance_m2_per_F": 0.03}, "electronic_permittivity": 2.3, "inverse_interface_capacitance_m2_per_F": 9.5, "added_oxide_thickness_A": 3.3}, "bulk_crystal": {"method": "The dielectric response of the film's bulk crystal in r²SCAN+rVV10, along the film's normal, at 0 K and in a fixed cell", "program": "our DFT code", "known_error": "Against measurements, the electronic value was 5% too high on average (41 crystals). The static one was a median of 5% off (43), but up to 60% too high where a mode is soft, and over three times too high in rutile.", "pressure_at_this_lattice_GPa": 0.2, "static_permittivity": 7.33, "electronic_permittivity": 2.3}, "structure": {"about": "As relaxed above. The first 150 atoms are the film's.", "cell_in_the_plane_A": [[-8.705, 6.155], [-4.352, -12.31]], "symbols": "Ba F F Ba F F Ba F F Ba F F Ba F F Ba F F Ba F F Ba F F Ba F F Ba F F Ba F F Ba F F Ba F F Ba F F Ba F F Ba F F Ba F F Ba F F Ba F F Ba F F Ba F F Ba F F Ba F F Ba F F Ba F F Ba F F Ba F F Ba F F Ba F F Ba F F Ba F F Ba F F Ba F F Ba F F Ba F F Ba F F Ba F F Ba F F Ba F F Ba F F Ba F F Ba F F Ba F F Ba F F Ba F F Ba F F Ba F F Ba F F Ba F F Ba F F S Hf S S Hf S S Hf S S Hf S S Hf S S Hf S S Hf S S Hf S S Hf S S Hf S S Hf S S Hf S", "positions_A": "-6.57 -3.11 31.45; -8.75 -1.67 31.52; -8.75 -4.55 31.52; -8.75 -6.19 29.46; -6.57 -4.64 29.39; -6.57 -1.58 29.39; -6.57 -3.11 27.19; -8.75 -1.57 27.23; -8.75 -4.65 27.23; -8.75 -6.19 25.05; -6.57 -4.65 25.03; -6.57 -1.57 25.03; -6.57 -3.11 22.85; -8.75 -1.57 22.86; -8.75 -4.65 22.86; -8.75 -6.19 20.68; -6.57 -4.65 20.67; -6.57 -1.57 20.67; -6.58 -3.11 18.49; -8.75 -1.57 18.50; -8.75 -4.66 18.49; -8.75 -6.20 16.32; -6.58 -4.65 16.31; -6.58 -1.57 16.31; -6.59 -3.12 14.09; -8.76 -1.56 14.14; -8.76 -4.67 14.12; -8.75 -6.19 12.04; -6.56 -4.74 12.02; -6.58 -1.49 12.04; -6.57 3.04 31.45; -8.75 4.48 31.52; -8.75 1.61 31.52; -8.75 -0.03 29.46; -6.57 1.52 29.39; -6.57 4.57 29.39; -6.57 3.04 27.19; -8.75 4.59 27.23; -8.75 1.50 27.23; -8.75 -0.03 25.05; -6.57 1.51 25.03; -6.57 4.58 25.03; -6.57 3.05 22.85; -8.75 4.59 22.86; -8.75 1.50 22.86; -8.75 -0.03 20.68; -6.57 1.51 20.67; -10.93 -7.73 20.67; -6.57 3.05 18.47; -8.75 4.59 18.49; -8.75 1.51 18.50; -8.75 -0.03 16.34; -6.57 1.51 16.29; -6.57 4.58 16.28; -6.57 3.05 14.04; -8.74 4.61 14.12; -8.74 1.50 14.14; -8.75 -0.03 12.08; -6.57 1.40 11.98; -10.93 -7.64 11.96; -2.22 -3.11 31.45; -4.40 -1.67 31.52; -4.40 -4.55 31.52; -4.40 -6.19 29.46; -2.22 -4.64 29.39; -2.22 -1.58 29.39; -2.22 -3.11 27.19; -4.40 -1.57 27.23; -4.40 -4.65 27.23; -4.40 -6.19 25.05; -2.22 -4.65 25.03; -2.22 -1.57 25.03; -2.22 -3.11 22.85; -4.40 -1.57 22.86; -4.40 -4.65 22.86; -4.40 -6.19 20.69; -2.22 -4.65 20.67; -2.22 -1.57 20.67; -2.22 -3.11 18.49; -4.40 -1.57 18.51; -4.40 -4.65 18.51; -4.40 -6.19 16.36; -2.22 -4.65 16.31; -2.21 -1.57 16.31; -2.21 -3.10 14.09; -4.40 -1.58 14.19; -4.40 -4.64 14.20; -4.39 -6.17 12.15; -2.22 -4.73 12.04; -2.23 -1.48 12.02; -6.57 -9.27 31.45; -8.75 -7.83 31.52; -4.40 1.61 31.52; -4.40 -0.03 29.46; -6.57 -10.79 29.39; -6.57 -7.74 29.39; -6.57 -9.27 27.19; -8.75 -7.72 27.23; -4.40 1.50 27.23; -4.40 -0.03 25.05; -6.57 -10.80 25.03; -6.57 -7.73 25.03; -6.57 -9.27 22.85; -8.75 -7.73 22.86; -4.40 1.50 22.86; -4.40 -0.03 20.69; -6.57 -10.80 20.67; -6.57 -7.73 20.67; -6.57 -9.27 18.48; -8.75 -7.73 18.49; -4.40 1.51 18.51; -4.40 -0.03 16.35; -6.57 -10.80 16.29; -6.58 -7.73 16.29; -6.58 -9.27 14.05; -8.75 -7.71 14.11; -4.40 1.50 14.16; -4.41 -0.06 12.14; -2.24 1.40 11.99; -6.56 -7.63 11.99; -10.93 -3.11 31.45; -4.40 -7.83 31.52; -4.40 -10.70 31.52; -0.04 -0.03 29.46; -10.93 -4.64 29.39; -10.93 -1.58 29.39; -10.92 -3.11 27.19; -4.40 -7.72 27.23; -4.40 -10.81 27.23; -0.04 -0.03 25.05; -10.93 -4.65 25.03; -10.93 -1.57 25.03; -10.92 -3.11 22.85; -4.40 -7.73 22.86; -4.40 -10.81 22.86; -0.04 -0.03 20.68; -10.92 -4.65 20.67; -10.92 -1.57 20.67; -10.92 -3.11 18.48; -4.40 -7.73 18.51; -4.40 -10.81 18.49; -13.10 -6.18 16.33; -10.92 -4.64 16.29; -10.92 -1.58 16.30; -10.92 -3.12 14.06; -4.39 -7.73 14.18; -4.40 -10.82 14.12; -0.05 -0.03 12.05; -10.92 -4.73 11.97; -10.93 -1.47 11.99; -1.98 0.41 6.02; -12.96 -5.91 7.45; -5.09 -10.18 8.93; -5.95 -8.31 6.02; -3.88 -8.49 7.47; -4.74 -6.59 8.90; -5.60 -4.71 6.03; -3.53 -4.88 7.47; -4.36 -3.00 8.96; -5.23 -1.14 6.04; -3.17 -1.30 7.48; -4.01 0.60 8.91; -4.86 2.46 6.03; -7.15 -10.00 7.48; -7.99 -8.13 8.94; -8.88 -6.27 6.02; -6.82 -6.42 7.45; -7.64 -4.55 8.94; -8.47 -2.68 6.03; -6.43 -2.83 7.52; -7.28 -0.93 8.93; -8.13 0.92 6.01; -6.08 0.77 7.46; -6.91 2.64 8.95; -7.76 4.50 6.01; -10.07 -7.97 7.50; -10.91 -6.07 8.93; -11.75 -4.21 6.00; -9.70 -4.37 7.48; -10.54 -2.48 8.93; -2.70 -6.77 6.01; -9.34 -0.79 7.46; -10.18 1.10 8.93; -2.32 -3.18 6.02; -8.96 2.81 7.49; -1.10 -1.45 8.93"}, "run_times": ["structure search with the learned potential PET-MAD and D3 (222 atoms): 138 s on 16 vCPUs (Intel Xeon).", "r²SCAN+rVV10 relaxation of the stack in our DFT code (186 atoms): 436 s on 32 vCPUs (AMD EPYC).", "r²SCAN+rVV10 gating of the stack with frozen ions in our DFT code (186 atoms): 981 s on 32 vCPUs (AMD EPYC).", "r²SCAN+rVV10 gating of the stack with relaxed ions in our DFT code (186 atoms): 4,151 s on 60 vCPUs (Intel Xeon).", "r²SCAN+rVV10 dielectric response of the bulk crystal in our DFT code (3 atoms): 16 s on 16 vCPUs (AMD EPYC)."]}